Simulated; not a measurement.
{"step": "TiCpCl2* → TiCl2* + (Cp)*", "abbreviations": {"Cp": "cyclopentadienyl, C5H5"}, "face": "γ-TiAl(110)", "about": "Part of a network of reactions for the thermal atomic layer deposition of TiAl on itself. The slab was cut from the crystal at rev-vdW-DF2's lattice (a = 2.808, c = 4.064 Å), and is 8.4 Å thick, with its lowest 57% of atoms held and Al outermost. Its indices are those of the usual four-atom cell, whose a is √2 times that one. In rev-vdW-DF2 it had the lowest surface energy, by only 1 to 3%, of 8 endings of 5 low-index faces that aren't polar, each in its smallest cell, at chemical potentials midway between those of the film's equilibria with its two neighbouring solids. In rev-vdW-DF2's tests of this slab with Cl, CO and an adatom, a finer k-mesh than the energies' moved an energy of adsorption by up to 0.02 eV (1.3%), a wider cell (where the site was the same) by 0.02 eV (1.4%), and more held layers by 0.09 eV (6.0%), where the percentages are of those energies' mean size. The film is taken to be this form of the crystal, though it may grow in another, or be amorphous. The clean slab has no moment in rev-vdW-DF2, but r²SCAN+rVV10 has a magnetic state that is 5 meV an atom lower, which isn't used.", "method": "Plane-wave PAW DFT in our DFT code. rev-vdW-DF2 made the structures and vibrations, from starts that learned potentials proposed, and r²SCAN+rVV10, optB88-vdW and RPBE are single points on those structures. optB88-vdW is close kin to rev-vdW-DF2, so their agreement shows little, and RPBE has no dispersion, so it binds large fragments too weakly. A star marks what is adsorbed. Each fragment is alone in its cell on a clean face, where a film that grows is crowded and rough. Energies are electronic, with no zero-point energy unless they say so. The slab is Al48Ti36, with its lowest 48 atoms held, in a cell of 1.37 nm² by 25 Å, with a dipole correction. Its k-mesh is 2×2 shifted for structures and 3×3 for energies, which are extrapolated from a Gaussian smearing of 0.2 eV. Each energy had a search for lower electronic states. rev-vdW-DF2's also tested for a magnet, and the other methods have spin only where it found one. Wavenumbers are with the slab held still, so by the reduced mass the stretch of a bond to one of its atoms is too low, by up to about half where that atom is much the lighter. Reactants and products are each at their lowest found, and apart, from runs that aren't among those timed here. Atoms count as bonded within 1.22 times the sum of their covalent radii plus 0.1 Å, and hollows of different stacking aren't told apart.", "search": "The learned potential PET-MAD began 32 scans, and refined the lowest, which it also tried at 24 other places. Another learned potential climbed from 32 copies of the lowest tops. DFT tried 4 of the lowest paths, and a lower one may exist. Moves between sites and conformers are taken to be faster than the step. One calculator jumped between all these structures, which is the likely cause of any warning on its trajectory's energy.", "known_errors": ["Against 15 barriers of small molecules on Ru, Rh, Ir and NiAl, derived from measurements (three are those of functionals that match molecular beams, one of them RPBE), the mean absolute error was 0.41 eV (46% of the mean size) in rev-vdW-DF2, 0.50 (55%) in r²SCAN+rVV10, 0.35 (39%) in optB88-vdW and 0.16 (18%) in RPBE. On average rev-vdW-DF2 put the 7 from the gas 0.56 eV (77%) too low, the 5 splittings on the surface 0.29 eV (31%) too low and the 3 recombinations 0.28 eV (22%) too high. In rev-vdW-DF2, 29 differences between them of over 0.2 eV (0.87 on average) were 58% off, and 86% had the right sign. So rev-vdW-DF2 missed our pass mark (0.2 eV and 25%, with differences under 50% off and 85% right in sign). RPBE met it. Trends between faces are barely tested. No measured case had a halogen, a precursor or a large ligand, or was on Mo or a silicide.", "In all 26 whole reactions that were checked against tabulated enthalpies (of metal halides, carbonyls and RuO₄), all four methods put the way from the gaseous precursor to the film too far uphill, by a mean 1.6 to 1.9 eV a molecule (47% to 57% of the mean size). Their spread doesn't show this error, and how it's shared among the steps is unknown.", "A random 162 steps were searched again on PET-MAD alone, about three times as hard and from another seed. In rev-vdW-DF2 its top was over 0.1 eV lower (about 14% of a typical barrier) in 24, and that much higher in 11. Only 10 of the lower ones were converged saddles that lead to the products, and those were at most 0.5 eV lower.", "As a test of the program alone, VASP made r²SCAN+rVV10 single points on the same structures for 1099 steps of smaller fragments without spin. Its barriers differed from our DFT code's by a mean 0.004 eV (0.6% of their mean size), and by at most 0.03."], "outcome": "The top is a saddle that was converged on DFT's forces, with a negative curvature along its mode. DFT relaxations from its two sides gave the structures before and after it. Those could stop at 0.05 eV/Å, so either may be a shelf and no true minimum.", "top_above_the_reactants_eV": {"rev-vdW-DF2": 1.36, "r²SCAN+rVV10": 1.5, "optB88-vdW": 1.35, "RPBE": 1.37, "range": "0.15 eV, 11% of their mean size (0.15 eV without RPBE)"}, "reaction_energy_eV": {"rev-vdW-DF2": 0.85, "r²SCAN+rVV10": 0.96, "optB88-vdW": 0.83, "RPBE": 0.69, "range": "0.27 eV, 32% of their mean size (0.13 eV without RPBE)", "signs": "agree"}, "rates": {"about": "By transition-state theory, at kT/h over the highest in free energy of the top and the two sides, with no tunnelling, diffusion or count of equivalent paths. Where two fragments meet, a constant is per site, and is to be multiplied by both coverages. The adsorbate's atoms vibrate harmonically on a rigid slab, with imaginary modes and those under 50 cm⁻¹ raised to that, which understates the entropy of what is loosely bound.", "°C": [200, 300, 400], "forward": {"rev-vdW-DF2_zero_point_change_to_the_top_eV": -0.07, "rev-vdW-DF2_prefactor_over_the_top_at_300_°C_per_s": "1.8e+13", "log10_rate_constant_per_s": {"rev-vdW-DF2": [-0.5, 1.9, 3.7], "r²SCAN+rVV10": [-2.1, 0.6, 2.6], "optB88-vdW": [-0.5, 2.0, 3.7], "RPBE": [-0.7, 1.8, 3.6], "range": [1.6, 1.4, 1.1], "range_without_RPBE": [1.6, 1.4, 1.1]}}, "backward": {"rev-vdW-DF2_zero_point_change_to_the_top_eV": 0.0, "rev-vdW-DF2_prefactor_over_the_top_at_300_°C_per_s": "1.2e+12", "log10_rate_constant_per_s": {"rev-vdW-DF2": [6.8, 7.7, 8.4], "r²SCAN+rVV10": [6.3, 7.4, 8.1], "optB88-vdW": [6.6, 7.6, 8.2], "RPBE": [5.0, 6.2, 7.1], "range": [1.8, 1.5, 1.3], "range_without_RPBE": [0.5, 0.3, 0.3]}}}, "in_rev-vdW-DF2": {"apart": {"TiCpCl2*": "Ti to 4 Al and 1 Ti; Cl to 1 Al (×2)", "TiCl2*": "Ti to 4 Al and 1 Ti; Cl to 1 Al (×2)", "(Cp)*": "C to 1 Al (×2)"}, "along_the_path": {"before": {"eV_against_the_top_on_the_structures_mesh": -0.48, "parting_Ti1–C2_Å": 2.33, "bonded": "Ti to 4 Al and 1 Ti; C to 1 Al; Cl to 1 Al (×2)"}, "top": {"eV_against_the_top_on_the_structures_mesh": 0.0, "parting_Ti1–C2_Å": 3.68, "bonded": "Ti to 2 Al and 2 Ti; C to 1 Al (×2); Cl to 1 Al (×2)"}, "after": {"eV_against_the_top_on_the_structures_mesh": -0.28, "parting_Ti1–C2_Å": 5.09, "bonded": "Ti to 4 Al and 1 Ti; C to 1 Al (×2); Cl to 1 Al (×2)"}}, "at_the_top": {"bonds_to_the_slab_Å": {"Ti1–Al(s)": [2.68, 2.68], "Ti1–Ti(s)": [2.77, 2.96], "C4–Al(s)": [2.32], "C8–Al(s)": [2.31], "Cl12–Al(s)": [2.52], "Cl13–Al(s)": [2.54]}, "own_bonds_Å": {"C2–C4": 1.44, "C4–C6": 1.43, "C6–C8": 1.42, "C2–C10": 1.39, "C8–C10": 1.44, "Ti1–Cl12": 2.33, "Ti1–Cl13": 2.33}, "bader_charge_e": -1.29, "bader_charges_e": {"Ti1": 0.94, "C2": -0.08, "C4": -0.36, "C6": -0.1, "C8": -0.34, "C10": -0.06, "Cl12": -0.74, "Cl13": -0.73}, "work_function_eV": {"clean": 4.29, "with_it": 4.37}, "d_band_centre_of_the_bonded_atoms_when_clean_eV": 1.13, "largest_move_of_a_slab_atom_Å": 0.27, "wavenumbers_cm-1": "14i 53 68 71 82 90 111 119 126 153 169 186 209 315 380 571 574 708 731 754 814 817 841 854 979 996 1038 1048 1106 1232 1333 1346 1397 1435 3090 3097 3108 3135 3142", "structure_Å": "Ti1 0.00 0.00 1.36; C2 1.05 -3.24 2.74; H3 0.29 -2.48 2.94; C4 2.43 -2.99 2.44; H5 2.97 -2.06 2.61; C6 3.07 -4.26 2.33; H7 4.13 -4.43 2.19; C8 2.08 -5.27 2.48; H9 2.28 -6.33 2.64; C10 0.83 -4.61 2.74; H11 -0.13 -5.11 2.90; Cl12 -2.03 0.05 2.49; Cl13 1.97 0.42 2.52; Ti(s) -0.01 1.56 -1.15; Ti(s) 0.06 -1.10 -1.18; Al(s) -2.30 0.25 0.00; Al(s) 2.29 0.30 0.00; Al(s) 2.04 -2.52 0.20; Al(s) 1.99 -5.41 0.18"}}, "doubts": ["Some of these results are doubtful; see the notes after them."], "notes_on_the_results": {"doubts": ["TiCpCl2* has a moment, but r²SCAN+rVV10 would make the whole slab a magnet. So that method ran without spin, and its energy includes rev-vdW-DF2's change with spin, of -0.02 eV.", "TiCpCl2* has a moment in RPBE that differs from rev-vdW-DF2's by over 2 μB, so that energy may include the slab's own magnetism.", "TiCl2* has a moment, but r²SCAN+rVV10 would make the whole slab a magnet. So that method ran without spin, and its energy includes rev-vdW-DF2's change with spin, of -0.02 eV.", "TiCl2* has a moment in RPBE that differs from rev-vdW-DF2's by over 2 μB, so that energy may include the slab's own magnetism."]}, "run_times": ["a search for a fragment's poses with the learned potential PET-MAD (97 atoms): 1,211 s on 16 vCPUs (AMD EPYC).", "a search for a step's saddles with the learned potential PET-MAD (97 atoms): 4,071 s on 16 vCPUs (Intel Xeon).", "rev-vdW-DF2 search for a saddle and its ends in our DFT code, with the learned potential PET-MAD choosing the steps, 2 runs (97 atoms): 2,000 to 2,922 s each on 16 vCPUs (Intel Xeon).", "rev-vdW-DF2 relaxation of a slab in our DFT code (84 atoms): 24 s on 16 vCPUs (AMD EPYC).", "rev-vdW-DF2 single point on a slab in our DFT code, with a search for lower electronic states, 3 runs (84 to 97 atoms): 22 to 646 s each on 16 vCPUs (AMD EPYC, Intel Xeon).", "r²SCAN+rVV10 single point on a slab in our DFT code, with a search for lower electronic states, 2 runs (84 to 97 atoms): 85 to 200 s each on 16 vCPUs (AMD EPYC).", "optB88-vdW single point on a slab in our DFT code, with a search for lower electronic states, 2 runs (84 to 97 atoms): 35 to 64 s each on 16 vCPUs (AMD EPYC).", "RPBE single point on a slab in our DFT code, with a search for lower electronic states, 2 runs (84 to 97 atoms): 26 to 41 s each on 16 vCPUs (AMD EPYC).", "searches for saddles and their ends with a learned potential, and not DFT (97 atoms): 24 s on one shared H100.", "rev-vdW-DF2 force constants of an adsorbate by finite differences in our DFT code, 3 runs (97 atoms): 324 to 1,053 s each on 16 vCPUs (AMD EPYC, Intel Xeon)."]}